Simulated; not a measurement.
{"material": "amorphous SiO₂/largely crystalline HfO₂ with an oxide layer of 75% V and 25% Dy", "family": "dipole layers between amorphous silica and largely crystalline hafnia", "design": {"dopant": "V", "codopant": "Dy", "share": 25}, "added_cations_1e14_per_cm2": {"Dy": 1.81, "V": 5.44}, "method": "Learned potentials made this structure. NEP89 quenched the two films, and PET-MAD relaxed them, and then, with every mass set to 25 u, melted the middle of the stack at 5000 K, held it at 3200 K for 4.5 ps, cooled it to 1400 K in 9 ps and then to 100 K, and relaxed it. r²SCAN in our DFT code at 500 eV (PAW, Γ point, dipole correction) then relaxed it for up to 12 steps, towards 0.12 eV/Å. Atoms tagged 0 stayed where the potentials put them, and those tagged 2 moved as one body. The undoped stacks' and crystalline oxides' values were calculated beforehand in our DFT code, with the same PAW files. A threshold shift is the vacuum step of a blank, which is the same stack with a layer of HfO₂, less this stack's. The learned potential is poor for open 4f shells, so it melted Y in place of Dy, and only the DFT relaxation tells the two apart. There Dy is trivalent, with its 4f electrons held in the core, so their levels are left out of the gap.", "check_against_measurements": "This method missed its check: for six elements, differences between mean shifts were 0.32 V off, where 0.25 was allowed and predicting no change gives 0.44. That supports a large change's direction, and not its size. The other quantities are unchecked. Measured with Dy alone, in other stacks: about −0.25 V from a 1 nm cap, of which an unknown share reached the interface (Van Elshocht et al., Journal of Vacuum Science and Technology B 27, 209, 2009). No measured shift was compared for V.", "limits": "There is no silicon channel, gate metal or fixed charge, and the layer was put at the interface by hand. The potentials have no explicit long-range electrostatics. PET-MAD's energies favour large dipoles more than r²SCAN's do, so it probably exaggerates differences between layers. The slab's free faces can set its gap. The melt's height is fixed by an assumed volume for each oxide, which the added thickness mostly repeats.", "note": "This is one small glass. Its step scatters from glass to glass by 0.6 to 1.2 V, depending on the layer, so only the mean of many is a prediction. A state's shares are as our DFT code divides it among the atoms, and another division would give other shares.", "caution": "Some of these results are doubtful; see the notes after them.", "zero_of_the_shifts": "The blank only adds HfO₂ to HfO₂, which should shift nothing, yet its vacuum step lies 0.26 ± 0.05 V from that of the stack with no layer, for an unknown cause. So the zero of these shifts is unsure by about that much, and those from the blank were mostly more negative than the measured ones. This layer's mean shift is negative from the blank and positive from the stack with no layer, so the calculation doesn't show which way it moves a threshold.", "threshold_shift_of_all_cells_V": {"mean": -0.246, "standard_error": 0.07, "cells": 124, "mean_from_the_stack_with_no_layer": 0.017}, "r2SCAN": {"vacuum_step_hafnia_less_silica_eV": -0.561, "slab_gap_eV": 1.396, "highest_filled_state_shares": {"Si": 0.0, "O": 0.95, "Hf": 0.05, "Dy": 0.0, "V": 0.0}, "lowest_empty_state_shares": {"Si": 0.02, "O": 0.24, "Hf": 0.01, "Dy": 0.01, "V": 0.73}, "threshold_shift_V": -1.065, "largest_force_left_eV_per_angstrom": 0.042, "dopants": {"Dy": {"effective_coordination_number": 6.35, "oxygen_bond_angstrom": 2.334, "share_of_its_oxygens_on_Si": 0.27, "share_of_its_oxygens_on_Hf": 0.64}, "V": {"effective_coordination_number": 3.97, "oxygen_bond_angstrom": 1.718, "share_of_its_oxygens_on_Si": 0.29, "share_of_its_oxygens_on_Hf": 0.58}}, "Si_O_Si_bridges": 42, "oxygens_on_one_Si": 12, "O_O_bonds": 0}, "structure_from_the_learned_potentials": {"cell_angstrom": [10.5, 10.5, 30.0], "elements": "Si Si O O Si O O Si O Si Si Si O O O O Si Si O O O O Si O O O O O Si O Si O O O O O Si O Si O Si O O O O O O O O O Si O Si Si Si Si O Si O O O O O Si Si O O O O O O Si O O O O O O Hf O O O O O Hf O O Hf O Hf O O Hf O O O Hf Hf O Hf Hf O O Hf O O O O Hf Hf O Hf Hf Hf O O O O Hf O O O O O O O Hf O Hf Hf O O Hf O O O O Hf Hf Hf O Hf O O Dy O O O O O O O V O O O Dy O O O O O O O V V O V V V", "tags": "10011110111001011101001010100101101010011100011111101000111000010011101011221221211222222111112112122221121222212121111222111111212221212121112211111111111111111111111111", "positions_angstrom": [[0.264, 2.006, 16.522], [10.06, 7.42, 6.446], [2.42, 7.739, 7.584], [3.524, 8.066, 9.882], [6.53, 2.134, 14.811], [0.581, 3.27, 9.678], [8.593, 6.497, 9.883], [6.4, 3.985, 6.992], [5.873, 8.937, 13.618], [2.303, 0.41, 12.206], [7.721, 2.083, 12.012], [7.18, 6.887, 6.14], [9.618, 8.591, 7.498], [9.743, 6.228, 16.334], [2.889, 2.609, 8.508], [0.755, 9.455, 9.97], [10.102, 3.489, 10.944], [7.78, 5.081, 9.582], [6.654, 5.325, 6.05], [9.329, 2.467, 11.994], [2.307, 5.9, 5.789], [6.117, 7.909, 5.409], [5.473, 4.3, 11.244], [0.992, 3.598, 6.982], [4.256, 4.061, 10.163], [8.722, 7.001, 5.58], [9.646, 8.292, 11.624], [6.251, 1.048, 8.556], [8.091, 9.01, 7.862], [0.532, 4.404, 11.938], [3.432, 8.661, 8.434], [2.148, 1.025, 10.703], [3.382, 9.701, 12.083], [0.709, 1.144, 8.43], [6.423, 5.336, 10.416], [4.889, 4.062, 7.562], [8.591, 7.106, 11.402], [2.571, 5.163, 8.263], [4.986, 8.916, 6.034], [1.742, 7.739, 11.726], [1.606, 0.198, 9.384], [0.885, 10.135, 12.518], [0.806, 8.001, 5.542], [0.138, 6.085, 7.207], [6.625, 2.439, 6.411], [4.626, 7.521, 11.971], [7.678, 0.938, 10.891], [6.5, 3.052, 11.556], [2.809, 1.462, 13.317], [8.778, 4.06, 10.274], [3.268, 8.197, 11.454], [2.778, 10.134, 8.427], [0.594, 8.895, 11.488], [1.266, 2.675, 8.317], [3.678, 4.028, 8.628], [6.469, 0.862, 6.931], [7.178, 7.744, 11.73], [5.871, 8.59, 12.001], [10.126, 4.283, 14.618], [7.447, 4.266, 8.191], [7.717, 10.283, 6.875], [4.834, 8.659, 7.64], [3.55, 8.438, 5.347], [6.773, 0.111, 9.874], [1.484, 5.181, 7.037], [7.299, 7.582, 7.625], [9.234, 1.899, 15.985], [7.802, 9.477, 9.348], [4.984, 2.529, 14.448], [5.354, 0.035, 6.006], [5.744, 9.784, 10.868], [2.321, 7.546, 5.969], [1.577, 5.623, 18.368], [8.291, 2.075, 18.519], [3.628, 4.382, 24.602], [6.074, 7.876, 24.649], [7.507, 0.897, 21.001], [6.393, 6.125, 22.837], [7.51, 0.877, 23.117], [6.303, 6.32, 19.748], [3.672, 6.121, 22.641], [4.764, 0.763, 19.938], [2.716, 7.746, 20.89], [8.927, 9.624, 22.64], [7.511, 4.376, 23.123], [8.881, 7.877, 24.598], [3.627, 0.877, 24.592], [2.262, 7.874, 23.119], [6.069, 0.872, 24.642], [5.098, 4.687, 14.711], [10.472, 1.567, 20.235], [5.309, 2.755, 18.536], [7.003, 9.586, 20.284], [4.978, 5.095, 16.703], [8.875, 0.879, 24.594], [3.753, 1.252, 16.25], [1.282, 7.371, 19.391], [10.175, 6.124, 24.226], [7.676, 4.81, 18.262], [2.262, 4.376, 23.123], [4.927, 9.622, 24.221], [6.392, 2.627, 22.835], [1.147, 9.625, 22.839], [1.152, 3.912, 19.31], [2.998, 3.885, 15.146], [6.072, 4.372, 24.653], [0.356, 8.209, 17.785], [8.921, 2.63, 22.641], [4.924, 6.123, 24.229], [2.259, 0.876, 23.121], [3.672, 2.632, 22.642], [8.368, 6.028, 20.15], [7.513, 7.874, 23.123], [3.761, 2.659, 20.414], [1.143, 6.124, 22.832], [10.265, 6.83, 20.286], [5.35, 8.229, 16.425], [7.774, 7.91, 21.013], [8.565, 2.648, 20.419], [8.879, 4.382, 24.599], [3.675, 9.622, 22.636], [1.142, 2.625, 22.832], [1.366, 9.57, 19.742], [4.552, 4.599, 20.238], [2.574, 0.989, 21.095], [2.18, 4.101, 20.976], [8.264, 0.509, 17.275], [9.068, 9.984, 19.227], [10.174, 9.624, 24.228], [4.614, 6.602, 20.746], [0.824, 7.872, 24.649], [0.818, 0.876, 24.65], [4.924, 2.625, 24.228], [7.518, 4.282, 21.009], [0.822, 4.372, 24.649], [5.191, 8.656, 20.586], [3.631, 7.875, 24.591], [3.421, 9.802, 20.488], [10.173, 2.625, 24.226], [5.715, 4.756, 18.474], [3.717, 9.604, 18.242], [5.036, 0.923, 17.881], [6.398, 9.623, 22.829], [8.921, 6.127, 22.64], [8.701, 4.165, 16.5], [6.58, 1.181, 16.167], [2.634, 7.548, 16.61], [4.974, 4.762, 12.691], [6.986, 3.676, 15.164], [1.053, 6.303, 13.975], [1.393, 1.784, 15.417], [8.962, 6.022, 12.583], [9.353, 7.754, 17.143], [8.732, 9.192, 16.395], [9.777, 4.212, 19.893], [0.41, 3.5, 17.183], [1.456, 5.517, 16.054], [2.553, 2.546, 18.867], [8.371, 7.35, 18.408], [3.983, 6.907, 18.753], [6.6, 6.355, 14.718], [4.132, 6.685, 14.538], [0.241, 0.757, 17.612], [6.628, 10.209, 18.317], [0.106, 0.183, 19.301], [3.08, 2.135, 14.963], [7.354, 1.571, 13.533], [3.944, 8.038, 17.474], [10.41, 5.299, 13.318], [5.504, 7.595, 14.756]]}, "structure_after_r2SCAN": {"cell_angstrom": [10.5, 10.5, 30.0], "elements": "Si Si O O Si O O Si O Si Si Si O O O O Si Si O O O O Si O O O O O Si O Si O O O O O Si O Si O Si O O O O O O O O O Si O Si Si Si Si O Si O O O O O Si Si O O O O O O Si O O O O O O Hf O O O O O Hf O O Hf O Hf O O Hf O O O Hf Hf O Hf Hf O O Hf O O O O Hf Hf O Hf Hf Hf O O O O Hf O O O O O O O Hf O Hf Hf O O Hf O O O O Hf Hf Hf O Hf O O Dy O O O O O O O V O O O Dy O O O O O O O V V O V V V", "tags": "10011110111001011101001010100101101010011100011111101000111000010011101011221221211222222111112112122221121222212121111222111111212221212121112211111111111111111111111111", "positions_angstrom": [[0.021, 2.163, 16.22], [10.06, 7.42, 6.446], [2.42, 7.739, 7.584], [3.569, 8.058, 9.873], [6.32, 2.32, 14.657], [0.586, 3.276, 9.678], [8.554, 6.588, 9.824], [6.4, 3.985, 6.992], [5.832, 9.136, 13.589], [2.273, 0.424, 12.155], [7.686, 2.188, 11.951], [7.18, 6.887, 6.14], [9.618, 8.591, 7.498], [9.451, 6.376, 16.149], [2.889, 2.609, 8.508], [0.766, 9.416, 9.957], [10.096, 3.569, 10.915], [7.771, 5.153, 9.537], [6.654, 5.325, 6.05], [9.286, 2.592, 11.979], [2.307, 5.9, 5.789], [6.117, 7.909, 5.409], [5.468, 4.407, 11.18], [0.992, 3.598, 6.982], [4.24, 4.099, 10.147], [8.722, 7.001, 5.58], [9.724, 8.195, 11.641], [6.251, 1.048, 8.556], [8.091, 9.01, 7.862], [0.497, 4.535, 11.881], [3.432, 8.661, 8.434], [2.109, 1.03, 10.661], [3.385, 9.746, 12.046], [0.709, 1.144, 8.43], [6.397, 5.445, 10.331], [4.889, 4.062, 7.562], [8.54, 7.16, 11.354], [2.571, 5.163, 8.263], [4.986, 8.916, 6.034], [1.813, 7.73, 11.72], [1.588, 0.178, 9.366], [0.888, 10.111, 12.492], [0.806, 8.001, 5.542], [0.138, 6.085, 7.207], [6.625, 2.439, 6.411], [4.703, 7.614, 11.969], [7.705, 1.022, 10.849], [6.5, 3.166, 11.443], [2.735, 1.548, 13.193], [8.808, 4.162, 10.206], [3.319, 8.228, 11.443], [2.778, 10.134, 8.427], [0.638, 8.85, 11.48], [1.266, 2.675, 8.317], [3.678, 4.028, 8.628], [6.469, 0.862, 6.931], [7.224, 7.956, 11.713], [5.889, 8.746, 11.996], [10.035, 4.398, 14.545], [7.447, 4.266, 8.191], [7.717, 10.283, 6.875], [4.834, 8.659, 7.64], [3.55, 8.438, 5.347], [6.798, 0.16, 9.862], [1.484, 5.181, 7.037], [7.299, 7.582, 7.625], [8.992, 2.042, 15.705], [7.812, 9.505, 9.345], [4.783, 2.723, 14.278], [5.354, 0.035, 6.006], [5.726, 9.904, 10.843], [2.321, 7.546, 5.969], [1.205, 5.788, 18.171], [8.072, 2.392, 18.168], [3.287, 4.672, 24.326], [5.732, 8.166, 24.374], [7.208, 1.215, 20.722], [6.052, 6.414, 22.562], [7.169, 1.166, 22.842], [5.957, 6.613, 19.466], [3.331, 6.411, 22.366], [4.512, 0.95, 19.772], [2.346, 8.022, 20.669], [8.586, 9.914, 22.365], [7.17, 4.666, 22.848], [8.54, 8.167, 24.323], [3.286, 1.167, 24.317], [1.921, 8.164, 22.844], [5.727, 1.162, 24.367], [4.892, 4.869, 14.614], [10.24, 1.939, 19.857], [5.131, 2.939, 18.443], [6.614, 9.886, 20.091], [4.719, 5.253, 16.591], [8.534, 1.168, 24.318], [3.507, 1.51, 16.099], [0.975, 7.572, 19.14], [9.834, 6.414, 23.951], [7.456, 5.087, 18.101], [1.921, 4.666, 22.848], [4.586, 9.912, 23.945], [6.051, 2.916, 22.56], [0.806, 9.915, 22.564], [0.844, 4.031, 19.101], [2.79, 4.1, 14.95], [5.731, 4.661, 24.377], [0.052, 8.406, 17.533], [8.58, 2.92, 22.366], [4.583, 6.413, 23.953], [1.917, 1.166, 22.846], [3.33, 2.922, 22.367], [8.056, 6.334, 19.91], [7.172, 8.164, 22.847], [3.518, 2.907, 20.188], [0.802, 6.414, 22.556], [9.928, 7.155, 20.038], [5.077, 8.398, 16.31], [7.425, 8.209, 20.741], [8.249, 2.954, 20.124], [8.538, 4.672, 24.323], [3.334, 9.912, 22.361], [0.8, 2.915, 22.556], [1.052, 9.824, 19.466], [4.258, 4.86, 20.018], [2.251, 1.261, 20.812], [1.889, 4.35, 20.71], [8.017, 0.693, 17.039], [8.802, 10.293, 18.979], [9.833, 9.914, 23.953], [4.271, 6.868, 20.488], [0.482, 8.162, 24.373], [0.477, 1.166, 24.375], [4.583, 2.915, 23.952], [7.162, 4.551, 20.717], [0.481, 4.662, 24.374], [4.836, 8.889, 20.346], [3.29, 8.165, 24.316], [3.076, 10.053, 20.246], [9.832, 2.915, 23.95], [5.503, 4.943, 18.338], [3.401, 9.889, 17.99], [4.775, 1.15, 17.718], [6.057, 9.913, 22.554], [8.58, 6.416, 22.365], [8.47, 4.281, 16.422], [6.306, 1.364, 15.998], [2.328, 7.794, 16.333], [4.964, 4.923, 12.597], [6.78, 3.851, 15.043], [0.784, 6.51, 13.86], [1.166, 1.994, 15.126], [8.747, 5.986, 12.486], [9.056, 7.949, 16.877], [8.445, 9.393, 16.118], [9.494, 4.509, 19.705], [0.165, 3.611, 16.981], [1.173, 5.664, 15.921], [2.373, 2.786, 18.608], [8.065, 7.62, 18.151], [3.482, 7.203, 18.559], [6.422, 6.534, 14.703], [3.961, 6.844, 14.404], [0.014, 0.904, 17.307], [6.368, 10.448, 18.118], [-0.158, 0.467, 19.02], [2.884, 2.349, 14.786], [7.201, 1.709, 13.441], [3.59, 8.296, 17.25], [10.247, 5.397, 13.226], [5.327, 7.765, 14.659]]}, "notes_on_the_results": {"known_limit": "Where our DFT code holds a lanthanide's 4f shell in the core, it uses pslibrary's PAW files with an added f projector. That projector was set by agreement with VASP, so a repeat in VASP isn't wholly independent. "}, "run_times": ["melt and quench of 2 cells with the learned potential PET-MAD, 64 runs (170 atoms): 2,067 to 5,485 s each on 4 vCPUs (AMD EPYC, Intel Xeon).", "r²SCAN relaxation in our DFT code, 127 runs (170 atoms): 118 to 1,572 s each on 16 vCPUs (AMD EPYC, Intel Xeon).", "HSE06 single point in our DFT code, 4 runs (170 atoms): 917 to 1,765 s each on 16 vCPUs (AMD EPYC, Intel Xeon)."]}